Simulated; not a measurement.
{"material": "amorphous SiO₂/largely crystalline HfO₂ with an oxide layer of 50% Ge and 50% Mo", "family": "dipole layers between amorphous silica and largely crystalline hafnia", "design": {"dopant": "Mo", "codopant": "Ge", "share": 50}, "added_cations_1e14_per_cm2": {"Ge": 3.63, "Mo": 3.63}, "method": "Learned potentials made this structure. NEP89 quenched the two films, and PET-MAD relaxed them, and then, with every mass set to 25 u, melted the middle of the stack at 5000 K, held it at 3200 K for 4.5 ps, cooled it to 1400 K in 9 ps and then to 100 K, and relaxed it. r²SCAN at 500 eV (PAW, Γ point, dipole correction) then relaxed it for up to 12 steps, towards 0.12 eV/Å. Atoms tagged 0 stayed where the potentials put them, and those tagged 2 moved as one body. The undoped stacks' and crystalline oxides' values were calculated beforehand in the DFT code, with the same PAW files. A threshold shift is the vacuum step of a blank, which is the same stack with a layer of HfO₂, less this stack's.", "check_against_measurements": "This method missed its check: for six elements, differences between mean shifts were 0.32 V off, where 0.25 was allowed and predicting no change gives 0.44. That supports a large change's direction, and not its size. The other quantities are unchecked. No measured shift was compared for Ge. No measured shift was compared for Mo.", "limits": "There is no silicon channel, gate metal or fixed charge, and the layer was put at the interface by hand. The potentials have no explicit long-range electrostatics. PET-MAD's energies favour large dipoles more than r²SCAN's do, so it probably exaggerates differences between layers. The slab's free faces can set its gap. The melt's height is fixed by an assumed volume for each oxide, which the added thickness mostly repeats.", "note": "This is one small glass. Its step scatters from glass to glass by 0.6 to 1.2 V, depending on the layer, so only the mean of many is a prediction. A state's shares are as the DFT code divides it among the atoms, and another division would give other shares.", "zero_of_the_shifts": "The blank only adds HfO₂ to HfO₂, which should shift nothing, yet its vacuum step lies 0.26 ± 0.05 V from that of the stack with no layer, for an unknown cause. So the zero of these shifts is unsure by about that much, and those from the blank were mostly more negative than the measured ones.", "threshold_shift_of_all_cells_V": {"mean": -0.362, "standard_error": 0.067, "cells": 127, "mean_from_the_stack_with_no_layer": -0.097}, "r2SCAN": {"vacuum_step_hafnia_less_silica_eV": -2.106, "slab_gap_eV": 2.722, "highest_filled_state_shares": {"Si": 0.04, "O": 0.96, "Hf": 0.0, "Ge": 0.0, "Mo": 0.0}, "lowest_empty_state_shares": {"Si": 0.0, "O": 0.37, "Hf": 0.03, "Ge": 0.0, "Mo": 0.6}, "threshold_shift_V": 0.713, "largest_force_left_eV_per_angstrom": 0.102, "dopants": {"Ge": {"effective_coordination_number": 3.98, "oxygen_bond_angstrom": 1.75, "share_of_its_oxygens_on_Si": 0.23, "share_of_its_oxygens_on_Hf": 0.46}, "Mo": {"effective_coordination_number": 3.99, "oxygen_bond_angstrom": 1.789, "share_of_its_oxygens_on_Si": 0.06, "share_of_its_oxygens_on_Hf": 0.59}}, "Si_O_Si_bridges": 46, "oxygens_on_one_Si": 4, "O_O_bonds": 0}, "structure_from_the_learned_potentials": {"cell_angstrom": [10.5, 10.5, 30.0], "elements": "Si O O O O O O O O O Si Si O Si O O O O O Si O O Si Si Si O O Si O O O O O Si Si Si Si O O O Si O Si O O Si O Si O O O O O O O Si Si O O Si O Si Si O O Si O O O O O Si Hf Hf O Hf Hf O O O Hf O Hf O O O O O O O O O O O Hf Hf O O O O O O O O O O O Hf O O O Hf O Hf Hf O Hf O O Hf O Hf Hf O O Hf O O Hf O O Hf Hf O Hf O O O Hf O Hf O O Hf O O Ge O O O O O O Ge Mo O Ge Mo O O Mo O O O O O O Mo O Ge O O", "tags": "0100100000001111101000011001101000111101010101101010101100100110000111101112121222122222222111221122211212211212121112121222111221112121111212211111111111111111111111111111", "positions_angstrom": [[1.001, 0.464, 6.297], [0.898, 10.133, 10.428], [0.733, 9.462, 5.67], [10.414, 1.648, 5.955], [3.035, 8.42, 12.245], [9.079, 9.995, 8.634], [3.467, 5.588, 7.509], [7.79, 6.24, 5.309], [2.524, 7.428, 5.684], [0.857, 7.606, 7.622], [3.625, 1.691, 6.76], [9.263, 5.832, 5.891], [8.631, 1.812, 12.602], [4.213, 9.387, 11.717], [10.262, 3.059, 14.708], [7.308, 4.126, 12.16], [7.419, 6.676, 11.656], [1.061, 4.887, 7.858], [0.757, 1.381, 12.621], [0.24, 6.236, 8.251], [2.949, 3.075, 7.247], [9.174, 3.035, 7.988], [0.988, 7.881, 6.019], [8.072, 5.25, 11.302], [2.61, 3.571, 11.02], [4.939, 6.402, 5.36], [7.831, 2.153, 5.93], [0.831, 1.182, 11.048], [0.35, 6.362, 9.868], [4.55, 7.909, 7.441], [6.096, 1.887, 12.466], [6.599, 3.22, 7.988], [0.977, 0.293, 7.902], [2.572, 4.368, 8.121], [7.434, 2.542, 11.853], [10.457, 0.159, 9.146], [0.509, 5.85, 11.413], [7.516, 9.025, 10.477], [10.41, 6.859, 5.299], [5.558, 8.545, 12.11], [3.802, 6.824, 6.476], [7.629, 2.397, 10.241], [9.294, 2.764, 6.365], [8.046, 4.845, 9.709], [5.089, 1.95, 6.093], [6.534, 7.85, 11.025], [3.078, 4.26, 9.639], [7.906, 3.385, 8.965], [2.029, 2.14, 10.553], [3.947, 0.714, 7.994], [4.008, 0.373, 12.364], [9.305, 6.053, 7.516], [10.124, 1.542, 9.984], [6.349, 5.993, 7.47], [1.589, 4.652, 11.658], [4.631, 1.788, 11.832], [7.565, 9.588, 8.964], [6.233, 4.165, 5.534], [0.869, 7.061, 12.416], [6.339, 5.727, 5.864], [6.504, 0.295, 8.739], [4.93, 0.454, 9.234], [2.009, 7.771, 13.315], [2.498, 0.951, 5.849], [7.126, 8.416, 7.945], [6.422, 2.822, 6.401], [9.533, 4.225, 5.639], [9.589, 5.248, 11.836], [5.714, 7.194, 9.774], [3.765, 3.155, 12.095], [4.38, 9.67, 10.1], [5.906, 7.376, 8.176], [1.796, 2.942, 20.641], [8.813, 2.732, 20.561], [3.493, 1.719, 20.473], [8.798, 7.052, 24.272], [5.304, 8.455, 20.556], [1.794, 8.306, 22.688], [3.464, 9.233, 21.136], [1.797, 0.331, 22.883], [3.547, 9.718, 23.172], [5.296, 8.306, 22.69], [3.454, 5.431, 19.175], [0.05, 5.902, 24.696], [3.546, 3.095, 24.643], [8.797, 5.579, 22.886], [0.047, 8.342, 24.645], [5.295, 3.056, 22.687], [7.043, 3.094, 24.642], [7.046, 8.344, 24.648], [3.548, 0.655, 24.696], [0.023, 9.496, 21.004], [6.481, 8.652, 18.699], [8.661, 1.567, 18.826], [3.547, 4.467, 23.172], [0.047, 9.717, 23.174], [4.89, 10.189, 19.324], [2.642, 6.526, 14.255], [0.047, 3.094, 24.641], [7.046, 0.655, 24.701], [1.797, 3.057, 22.687], [7.09, 9.494, 21.038], [10.378, 6.98, 20.787], [3.548, 5.904, 24.699], [9.042, 6.776, 18.512], [8.796, 8.306, 22.69], [5.299, 0.331, 22.882], [10.365, 0.349, 18.69], [5.238, 8.465, 15.981], [5.296, 5.581, 22.883], [3.476, 5.888, 17.1], [7.046, 9.717, 23.176], [3.549, 4.241, 21.007], [1.798, 7.051, 24.27], [5.396, 2.939, 20.493], [8.911, 4.307, 19.342], [7.037, 0.273, 19.234], [8.796, 0.33, 22.887], [4.297, 6.909, 20.07], [5.297, 1.802, 24.27], [5.895, 2.026, 18.696], [8.797, 1.802, 24.272], [5.296, 7.052, 24.272], [7.045, 5.905, 24.696], [0.328, 2.164, 17.325], [1.645, 8.37, 20.585], [7.052, 1.642, 20.85], [0.047, 0.654, 24.697], [1.798, 1.804, 24.27], [0.148, 4.206, 21.089], [7.127, 6.878, 20.414], [8.745, 8.137, 20.491], [7.045, 4.468, 23.172], [0.233, 1.721, 20.282], [0.048, 4.468, 23.171], [5.272, 4.481, 19.085], [7.016, 4.169, 20.963], [8.852, 9.58, 19.047], [7.152, 5.304, 19.112], [1.8, 5.582, 22.88], [9.343, 3.476, 16.434], [3.543, 8.345, 24.642], [8.796, 3.056, 22.688], [0.146, 5.499, 19.406], [1.515, 8.916, 14.312], [8.81, 5.379, 15.492], [0.77, 10.1, 15.343], [0.395, 7.253, 15.952], [4.798, 4.924, 14.917], [1.824, 6.803, 19.264], [4.828, 1.726, 10.22], [2.414, 3.658, 15.84], [8.034, 2.068, 15.702], [1.944, 2.091, 16.575], [6.589, 2.079, 16.825], [6.783, 0.243, 17.155], [3.365, 0.494, 19.189], [6.548, 8.093, 16.98], [9.802, 0.144, 14.564], [1.79, 4.182, 19.072], [9.472, 6.615, 16.569], [7.431, 3.784, 17.37], [1.881, 10.033, 19.228], [3.052, 1.636, 17.862], [8.223, 8.071, 16.197], [10.427, 5.059, 17.342], [5.219, 2.322, 15.884], [3.267, 5.258, 15.465], [6.411, 6.377, 17.407], [9.916, 1.674, 13.73], [1.976, 0.908, 15.311], [0.348, 9.866, 17.009]]}, "structure_after_r2SCAN": {"cell_angstrom": [10.5, 10.5, 30.0], "elements": "Si O O O O O O O O O Si Si O Si O O O O O Si O O Si Si Si O O Si O O O O O Si Si Si Si O O O Si O Si O O Si O Si O O O O O O O Si Si O O Si O Si Si O O Si O O O O O Si Hf Hf O Hf Hf O O O Hf O Hf O O O O O O O O O O O Hf Hf O O O O O O O O O O O Hf O O O Hf O Hf Hf O Hf O O Hf O Hf Hf O O Hf O O Hf O O Hf Hf O Hf O O O Hf O Hf O O Hf O O Ge O O O O O O Ge Mo O Ge Mo O O Mo O O O O O O Mo O Ge O O", "tags": "0100100000001111101000011001101000111101010101101010101100100110000111101112121222122222222111221122211212211212121112121222111221112121111212211111111111111111111111111111", "positions_angstrom": [[1.001, 0.464, 6.297], [0.898, 10.114, 10.407], [0.733, 9.462, 5.67], [10.414, 1.648, 5.955], [3.041, 8.366, 12.097], [9.079, 9.995, 8.634], [3.467, 5.588, 7.509], [7.79, 6.24, 5.309], [2.524, 7.428, 5.684], [0.857, 7.606, 7.622], [3.625, 1.691, 6.76], [9.263, 5.832, 5.891], [8.618, 1.773, 12.561], [4.225, 9.366, 11.665], [10.33, 3.057, 14.6], [7.288, 4.104, 12.165], [7.424, 6.663, 11.668], [1.061, 4.887, 7.858], [0.772, 1.379, 12.572], [0.24, 6.236, 8.251], [2.949, 3.075, 7.247], [9.174, 3.035, 7.988], [0.988, 7.881, 6.019], [8.059, 5.228, 11.311], [2.608, 3.549, 11.0], [4.939, 6.402, 5.36], [7.831, 2.153, 5.93], [0.851, 1.165, 11.005], [0.316, 6.345, 9.865], [4.55, 7.909, 7.441], [6.085, 1.859, 12.458], [6.599, 3.22, 7.988], [0.977, 0.293, 7.902], [2.572, 4.368, 8.121], [7.416, 2.522, 11.837], [10.457, 0.151, 9.137], [0.487, 5.811, 11.395], [7.527, 9.013, 10.473], [10.41, 6.859, 5.299], [5.568, 8.547, 12.102], [3.802, 6.824, 6.476], [7.627, 2.387, 10.231], [9.294, 2.764, 6.365], [8.036, 4.839, 9.718], [5.089, 1.95, 6.093], [6.547, 7.84, 11.024], [3.089, 4.26, 9.638], [7.906, 3.385, 8.965], [2.05, 2.118, 10.508], [3.947, 0.714, 7.994], [3.996, 0.338, 12.334], [9.305, 6.053, 7.516], [10.137, 1.543, 9.963], [6.349, 5.993, 7.47], [1.57, 4.616, 11.638], [4.619, 1.762, 11.825], [7.565, 9.588, 8.964], [6.233, 4.165, 5.534], [0.843, 7.046, 12.37], [6.339, 5.727, 5.864], [6.504, 0.295, 8.739], [4.937, 0.458, 9.22], [2.029, 7.756, 13.19], [2.498, 0.951, 5.849], [7.126, 8.416, 7.945], [6.422, 2.822, 6.401], [9.533, 4.225, 5.639], [9.577, 5.205, 11.842], [5.725, 7.186, 9.776], [3.747, 3.127, 12.093], [4.41, 9.657, 10.064], [5.906, 7.376, 8.176], [1.845, 2.988, 20.391], [8.853, 2.77, 20.32], [3.555, 1.762, 20.261], [8.851, 7.077, 24.022], [5.358, 8.483, 20.306], [1.847, 8.331, 22.438], [3.522, 9.248, 20.892], [1.85, 0.356, 22.633], [3.6, 9.743, 22.922], [5.349, 8.331, 22.44], [3.514, 5.457, 18.922], [0.103, 5.927, 24.446], [3.599, 3.12, 24.393], [8.85, 5.604, 22.636], [0.1, 8.367, 24.395], [5.348, 3.08, 22.437], [7.096, 3.119, 24.392], [7.099, 8.369, 24.398], [3.601, 0.68, 24.446], [0.077, 9.551, 20.727], [6.532, 8.682, 18.453], [8.71, 1.6, 18.589], [3.6, 4.492, 22.922], [0.1, 9.742, 22.924], [4.948, 10.228, 19.093], [2.703, 6.515, 14.095], [0.1, 3.118, 24.391], [7.099, 0.68, 24.451], [1.85, 3.082, 22.437], [7.146, 9.521, 20.793], [10.425, 7.036, 20.519], [3.6, 5.929, 24.449], [9.079, 6.813, 18.242], [8.849, 8.331, 22.44], [5.352, 0.356, 22.632], [10.415, 0.358, 18.526], [5.258, 8.496, 15.772], [5.349, 5.606, 22.633], [3.566, 5.9, 16.87], [7.099, 9.742, 22.926], [3.586, 4.288, 20.761], [1.851, 7.076, 24.02], [5.45, 2.969, 20.248], [8.974, 4.338, 19.094], [7.085, 0.302, 18.988], [8.849, 0.355, 22.637], [4.393, 6.95, 19.752], [5.35, 1.827, 24.02], [5.939, 2.06, 18.452], [8.85, 1.827, 24.022], [5.349, 7.077, 24.022], [7.098, 5.93, 24.446], [0.385, 2.179, 17.17], [1.706, 8.411, 20.335], [7.099, 1.671, 20.612], [0.1, 0.679, 24.447], [1.851, 1.828, 24.02], [0.216, 4.265, 20.84], [7.18, 6.905, 20.155], [8.783, 8.166, 20.24], [7.098, 4.493, 22.922], [0.271, 1.772, 20.084], [0.101, 4.492, 22.921], [5.328, 4.509, 18.856], [7.084, 4.193, 20.711], [8.88, 9.612, 18.81], [7.2, 5.331, 18.848], [1.852, 5.606, 22.63], [9.379, 3.527, 16.277], [3.596, 8.37, 24.392], [8.849, 3.081, 22.438], [0.204, 5.544, 19.151], [1.608, 8.927, 14.186], [8.823, 5.364, 15.279], [0.833, 10.086, 15.214], [0.403, 7.264, 15.669], [4.891, 4.909, 14.698], [1.898, 6.827, 19.052], [4.826, 1.719, 10.218], [2.478, 3.655, 15.622], [8.078, 2.12, 15.465], [1.98, 2.115, 16.384], [6.631, 2.089, 16.57], [6.835, 0.261, 16.908], [3.434, 0.553, 18.96], [6.594, 8.14, 16.732], [9.835, 0.13, 14.499], [1.84, 4.217, 18.816], [9.475, 6.653, 16.3], [7.45, 3.797, 17.163], [1.957, 10.1, 19.028], [3.121, 1.719, 17.665], [8.26, 8.108, 15.908], [10.483, 5.112, 17.101], [5.257, 2.325, 15.633], [3.357, 5.232, 15.249], [6.46, 6.421, 17.147], [9.921, 1.662, 13.66], [2.032, 0.896, 15.164], [0.439, 9.84, 16.881]]}, "run_times": ["melt and quench of 2 cells with the learned potential PET-MAD, 64 runs (172 atoms): 2,213 to 8,244 s each on 4 vCPUs (AMD EPYC, Intel Xeon).", "r²SCAN relaxation, 128 runs (172 atoms): 115 to 1,035 s each on 16 vCPUs (AMD EPYC, Intel Xeon).", "HSE06 single point, 4 runs (172 atoms): 483 to 725 s each on 16 vCPUs (AMD EPYC, Intel Xeon)."]}